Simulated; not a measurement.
{"formula": "CuMnO3F", "space_group": "Imma", "property": "surface energy and work function", "of": {"face": "(1 0 1)", "termination": "half a plane of CuO2F2, with Mn at 1.22 Å beneath it as cut"}, "method": {"name": "r²SCAN on a slab", "program": "dft"}, "notes": ["The cut leaves half of one plane on each side, and a face that ends in a whole plane can have very different values.", "The slab is bare and stoichiometric. A learned potential (PET-OMat) chose its cut and starting positions, from which r²SCAN relaxed it.", "The remaining notes are on the crystal's structure and ground state.", "r²SCAN binds monovalent Cu in oxides too weakly against divalent Cu and the metal, by about 0.1 eV for each Cu atom in our test against measurement. So it makes Cu₂O unstable against CuO and Cu, though the real one is stable.", "Without a U, r²SCAN can turn an insulating oxide or halide with moments into a metal.", "r²SCAN can give a metal moments that are too large, or that the real one lacks, and can choose the wrong order."], "caution": "Some of these results are doubtful; see the notes after them.", "structure": {"cell": {"a": 5.851, "b": 6.043, "c": 6.445}, "sites": [["Cu", "4c", 0.25, 0.25, 0.25], ["Mn", "4e", 0, 0.25, 0.7233], ["O", "4e", 0, 0.25, 0.4291], ["O", "8g", 0.25, 0.5555, 0.25], ["F", "4e", 0, 0.25, 0.01]], "relaxed_in": "r²SCAN", "starting_structure": "a calculated one, made by putting other elements into a structure from the Materials Project or the Crystallography Open Database and relaxing it with the learned potential PET-OMat", "slab": {"atoms": 72, "thickness_A": 13.0, "surface_cell": {"a": 5.29, "b": 10.06, "gamma": 99.1}}}, "values": {"surface_energy_J_per_m2": null, "work_function_eV": null}, "ground_state": {"method": "r²SCAN", "program": "dft", "energy_above_hull_meV_per_atom": 105, "magnetic_order": "antiferromagnetic"}, "notes_on_the_results": {"notes": ["The slab, or the cell that it's set against, may not have kept the crystal's state of spins and orbitals. So its figures are unreliable, and none is given as a value.", "The cut breaks 11.4 Cu–F (2.13 Å), 7.6 Mn–O (1.88 to 1.89 Å) and 3.8 Cu–O (1.86 Å) bonds per nm², for the two new faces together.", "In r²SCAN+U (U = 1.7 eV on Mn) the crystal is a metal. Here it's relaxed and cut without the U, which our slabs keep only for closed shells, or for magnets with a clear gap. The slab's d or f electrons may still have settled in other orbitals than the crystal's, which isn't checked directly."], "on_the_method": {"known_error": "None applies, since it gives no value."}}, "run_times": {"this_property": ["The learned potential PET-OMat, first guess at the structure, which DFT may not use (24 atoms): 10 s on 4 vCPUs (Intel Xeon).", "The learned potential PET-OMat, screening and relaxations of candidate slabs, 4 runs: from 96 s (at most 96 atoms, 1 face) to 3.3 min (at most 96 atoms, 9 faces) on 16 vCPUs (AMD EPYC), summing to 9.6 min.", "r²SCAN relaxation in a fixed cell, 4 runs (spin-polarised, cell with vacuum): from 4.7 min (48 atoms, 49 k-points, 7 steps) to 33 min (72 atoms, 28 k-points, 19 steps) on 16 vCPUs (Intel Xeon), summing to 78 min.", "r²SCAN single point, 8 runs (spin-polarised): from 2.5 min (24 atoms, 968 k-points) to 17 min (96 atoms, 70 k-points, cell with vacuum) on 16 vCPUs, summing to 62 min.", "Together these used 40 vCPU-hours.", "These runs were for 4 cuts of its faces together."]}}